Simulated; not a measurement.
{"material": "amorphous Ge₄₉Se₅₁", "family": "selector and phase-change alloys", "design": {"base": "Ge", "second": "Se", "second_percent": 51, "third": null, "third_percent": 0, "fourth": null, "fourth_percent": 0}, "nominal_atomic_percent": {"Ge": 49.0, "Se": 51.0}, "method": "One cell of this glass, which learned potentials quenched from the melt and DFT then relaxed. One cell's values scatter about the glass's. The melts were cooled under a load, which was chosen to bring six trial glasses near their measured densities. So fast a quench leaves more disorder than a real glass has, and the composition may really crystallise or unmix. VASP then calculated the cells in r²SCAN+rVV10 at one k-point, without spin. A cell counts as relaxed if no force is over 0.15 eV/Å. A learned potential proposes how the ions follow a strain or a field, and directions in which it slides are pinned. That can leave one cell's modulus a fifth too high. The moduli are Voigt's averages, an upper bound. Neighbours are counted within 0.4 Å of the sum of their covalent radii but not across four-membered rings, and their means are over the atoms. The mean bond length averages each kind of bond's median. The formation energy is from the elements' crystals and molecules, whose runs had their own cutoff and k-meshes, with no correction. The electrons' responses are plain r²SCAN's. The spectrum is of independent electrons on a finer mesh, with the empty bands raised by HSE06's shift. Tauc's line is fitted where α is 100,000 to 400,000 per cm. The index is at 1550 nm, from that spectrum alone. The index leaves out the defects' absorption, below the Tauc gap or under 0.25 eV in r²SCAN. A nearly gapless cell's index can be a fifth from the others'.", "check_against_measurements": {"summary": "Against measurements on chalcogenide films and glasses, this method's mean error, and its root-mean-square error in a change, were: density 3% low and 4% (32 cases, and 1 with no value); Young's modulus 14% low and 20% (32 cases); index 7% high and 11% (18 cases); dielectric constant κ 4% high and 24% (8 cases, and 2 with no value); Tauc gap 22% low and 29% (27 cases). Over amorphous materials of all sorts, they were 1% high and 2% for 50 bond lengths, and 1% high and 13% for 53 coordination numbers. Between like materials the Tauc gap did no better than predicting no change. There were too few cases to judge dielectric constant κ. No formation energy or thermal conductivity was compared.", "properties": {"density": {"bar": "met", "least_change_taken_as_resolved": "10%"}, "Young's modulus": {"bar": "missed, with an error in a change of 20%, against a bar of 13% and 44% for predicting no change", "least_change_taken_as_resolved": "22%"}, "refractive index": {"bar": "missed, with an error in a change of 11%, against a bar of 3.5% and 22% for predicting no change", "least_change_taken_as_resolved": "13%"}, "mean bond length": {"bar": "missed, with an error in a change of 2.7% among films, against a bar of 2% and 22% for predicting no change", "least_change_taken_as_resolved": "4%"}, "mean coordination number": {"bar": "missed, with an error in a change of 13% (15% among films), against a bar of 10% and 69% for predicting no change", "least_change_taken_as_resolved": "17%"}}, "failed": {"Tauc gap, between like materials": "an error in a change of 29%, against a bar of 9% and 24% for predicting no change"}}, "atoms_in_the_cell": {"Ge": 49, "Se": 51}, "density_g_per_cm3": 4.79, "youngs_modulus_gpa": 34.023, "mean_coordination": 2.98, "mean_bond_length_angstrom": 2.471, "formation_energy_ev_per_atom": -0.134, "static_dielectric_constant": 20.373, "refractive_index": 3.589, "tauc_gap_ev": 0.787, "bulk_modulus_gpa": 23.861, "shear_modulus_gpa": 13.476, "electronic_dielectric_constant": 11.427, "hse06_gap_between_levels_at_gamma_ev": 0.82, "failures": [], "structure_from_the_learned_potential": {"cubic_cell_side_angstrom": 13.736, "positions_angstrom": {"Ge": [[9.976, 10.538, 7.655], [3.84, 5.834, 12.986], [0.219, 1.612, 0.5], [7.27, 2.798, 10.096], [1.683, 9.615, 10.326], [1.093, 11.298, 3.141], [12.671, 0.835, 12.292], [8.963, 7.886, 11.523], [11.832, 12.923, 8.223], [7.527, 5.88, 11.753], [10.312, 7.132, 7.007], [6.881, 4.883, 5.937], [11.341, 4.753, 12.611], [0.324, 7.028, 7.944], [6.24, 8.519, 0.45], [8.442, 5.629, 4.156], [9.021, 12.942, 2.355], [12.729, 10.639, 1.913], [6.414, 12.443, 9.16], [3.424, 0.919, 9.395], [11.488, 10.131, 11.365], [11.438, 12.772, 1.644], [13.119, 9.647, 13.304], [3.199, 10.125, 2.216], [13.675, 1.842, 9.491], [11.898, 3.208, 6.335], [11.182, 4.223, 2.542], [0.63, 4.012, 6.013], [0.173, 4.829, 2.689], [12.955, 0.768, 2.603], [5.588, 7.735, 4.121], [7.043, 10.766, 11.661], [3.138, 11.372, 9.318], [13.102, 7.262, 0.223], [4.098, 12.754, 6.346], [12.625, 9.849, 5.537], [1.084, 3.933, 0.566], [5.822, 12.742, 2.238], [3.91, 4.873, 10.529], [6.659, 12.111, 4.501], [1.479, 3.821, 9.526], [5.568, 8.394, 9.527], [9.478, 0.327, 8.196], [6.552, 2.251, 2.735], [12.182, 8.672, 7.782], [8.042, 3.969, 7.963], [3.108, 7.669, 1.153], [3.838, 0.331, 0.169], [3.508, 5.036, 5.157]], "Se": [[1.976, 12.824, 7.861], [8.502, 10.896, 3.401], [0.475, 13.616, 10.729], [2.525, 3.331, 7.353], [13.1, 1.124, 7.231], [5.411, 0.624, 7.846], [4.25, 0.795, 2.659], [8.261, 0.631, 10.305], [5.598, 6.875, 6.386], [5.059, 2.668, 11.015], [11.343, 11.918, 5.891], [8.847, 8.874, 6.307], [4.817, 10.71, 7.732], [1.218, 10.094, 5.222], [0.879, 7.209, 2.195], [6.272, 5.979, 0.043], [8.524, 3.771, 11.917], [11.64, 2.32, 10.714], [7.769, 7.747, 3.217], [11.21, 7.643, 10.93], [0.325, 5.439, 12.544], [11.07, 12.963, 13.026], [8.05, 0.627, 4.071], [0.802, 13.498, 4.065], [7.988, 9.253, 9.794], [11.5, 2.056, 4.033], [5.509, 3.195, 4.988], [9.043, 2.214, 6.738], [4.104, 12.773, 10.956], [1.823, 3.463, 3.895], [6.139, 5.928, 9.807], [7.478, 13.483, 0.591], [4.553, 11.44, 0.642], [3.44, 3.71, 0.395], [5.09, 9.142, 11.897], [11.699, 9.097, 3.422], [9.568, 5.594, 8.766], [1.735, 9.725, 12.728], [8.593, 4.132, 2.401], [10.973, 6.505, 0.85], [4.639, 9.903, 4.199], [0.994, 6.435, 5.713], [10.665, 5.878, 4.94], [8.561, 9.288, 13.427], [11.227, 2.89, 0.495], [4.315, 6.186, 2.864], [2.288, 7.543, 9.308], [13.276, 10.349, 9.596], [1.554, 13.32, 0.348], [13.16, 5.037, 8.874], [8.137, 12.281, 7.204]]}}, "structure_relaxed_by_dft": {"cubic_cell_side_angstrom": 13.803, "positions_angstrom": {"Ge": [[10.059, 10.57, 7.844], [3.539, 6.09, 12.971], [0.203, 1.67, 0.594], [7.415, 2.72, 10.062], [1.668, 9.709, 10.511], [1.085, 11.37, 3.18], [12.814, 0.915, 12.409], [8.855, 7.864, 11.479], [12.004, 12.964, 8.293], [7.371, 5.857, 11.634], [10.503, 7.063, 7.026], [6.964, 4.88, 5.888], [11.306, 4.774, 12.628], [0.453, 7.129, 8.005], [6.034, 8.48, 0.34], [8.506, 5.707, 4.125], [9.102, 13.041, 2.294], [12.773, 10.728, 1.948], [6.516, 12.461, 9.13], [3.561, 0.917, 9.517], [11.498, 10.188, 11.459], [11.52, 12.891, 1.635], [13.108, 9.692, 13.406], [3.233, 10.217, 2.331], [0.055, 1.874, 9.578], [11.999, 3.245, 6.328], [11.134, 4.293, 2.408], [0.727, 4.033, 5.963], [0.064, 4.929, 2.855], [13.004, 0.806, 2.679], [5.619, 7.839, 4.184], [7.004, 10.758, 11.713], [3.167, 11.404, 9.44], [13.085, 7.308, 0.267], [4.033, 12.763, 6.421], [12.722, 9.79, 5.62], [0.935, 4.044, 0.664], [5.898, 12.791, 2.18], [3.885, 4.562, 10.882], [6.773, 12.392, 4.508], [1.712, 3.765, 9.401], [5.463, 8.346, 9.486], [9.607, 0.232, 8.202], [6.482, 2.366, 2.553], [12.258, 8.679, 7.9], [8.144, 3.934, 7.925], [3.035, 7.832, 1.275], [3.802, 0.217, 0.142], [3.593, 5.056, 5.176]], "Se": [[1.999, 12.861, 7.983], [8.625, 11.095, 3.516], [0.672, 0.022, 10.922], [2.705, 3.246, 7.255], [13.242, 1.159, 7.328], [5.473, 0.587, 7.859], [4.305, 0.782, 2.617], [8.472, 0.587, 10.337], [5.662, 6.873, 6.417], [5.213, 2.46, 11.086], [11.477, 11.923, 6.051], [9.069, 8.864, 6.379], [4.835, 10.717, 7.801], [1.232, 10.122, 5.231], [0.739, 7.316, 2.246], [6.081, 5.982, 13.66], [8.489, 3.8, 11.953], [11.824, 2.394, 10.771], [7.793, 7.839, 3.262], [11.149, 7.695, 10.975], [0.212, 5.511, 12.635], [11.239, 13.04, 13.05], [8.092, 0.79, 3.882], [0.69, 13.508, 4.194], [7.901, 9.237, 9.759], [11.523, 2.07, 4.082], [5.617, 3.171, 4.896], [9.284, 2.177, 6.792], [4.194, 12.807, 11.047], [1.932, 3.552, 3.838], [5.908, 5.769, 9.714], [7.565, 13.381, 0.46], [4.548, 11.453, 0.639], [3.297, 3.917, 0.361], [4.971, 9.169, 11.868], [11.696, 9.241, 3.483], [9.659, 5.542, 8.786], [1.684, 9.809, 12.913], [8.577, 4.272, 2.286], [10.927, 6.561, 0.841], [4.766, 10.069, 4.245], [1.224, 6.487, 5.818], [10.757, 5.84, 4.939], [8.406, 9.198, 13.448], [11.189, 2.881, 0.411], [4.26, 6.36, 2.909], [2.302, 7.596, 9.539], [13.361, 10.519, 9.805], [1.482, 13.381, 0.451], [13.486, 5.081, 8.949], [8.186, 12.272, 7.197]]}}, "run_times": ["melt and quench on a learned NEP in LAMMPS, and an anneal on PET-MAD-S 1.6, 6 runs (100 atoms): 728 to 749 s each on 4 vCPUs (Intel Xeon).", "r²SCAN+rVV10 relaxation in VASP, 6 runs (100 atoms): 637 to 1,868 s each on 16 vCPUs (AMD EPYC, Intel Xeon).", "r²SCAN response to a field in VASP, 3 runs (100 atoms): 1,366 to 2,094 s each on 16 vCPUs (AMD EPYC, Intel Xeon).", "r²SCAN+rVV10 force constants in VASP, 3 runs (100 atoms): 502 to 652 s each on 16 vCPUs (AMD EPYC).", "r²SCAN+rVV10 elastic constants in VASP, 6 runs (100 atoms): 637 to 1,465 s each on 16 vCPUs (AMD EPYC, Intel Xeon).", "HSE06 levels in VASP, 4 runs (100 atoms): 91 to 178 s each on 16 vCPUs (AMD EPYC, Intel Xeon).", "r²SCAN optical spectrum in VASP, 4 runs (100 atoms): 402 to 771 s each on 16 vCPUs (AMD EPYC, Intel Xeon).", "r²SCAN response to a field in VASP, with no result: 102 s on 16 vCPUs (Intel Xeon)."]}